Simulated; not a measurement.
{"formula": "Ba4Nb2TcO12", "space_group": "R3m", "property": "effective masses", "method": {"name": "r²SCAN without spin–orbit coupling or phonons, as the bare bands' conductivity masses, averaged over each edge's carriers at 300 K", "program": "The DFT code and BoltzTraP2 26.3.1"}, "notes": ["A carrier's mass is the harmonic mean over directions.", "The distance to the next band is the least at one k-point, among the states within 0.1 eV of the edge.", "A density-of-states mass is that of one band with both spins which would hold as many carriers.", "The moments are held in their order, which a real crystal may have lost at 300 K. Another order, even of nearly the same energy, can halve or double a heavy mass.", "Values are capped at 50 mₑ. A heavier mass is only rough, and the interpolation's noise can make it far too light.", "Coordinates of k are in the reciprocal axes of the conventional cell.", "The remaining notes are on the crystal's structure and ground state.", "r²SCAN can choose the wrong magnetic order, or give one to a crystal that really has none."], "caution": "Some of these results are doubtful; see the notes after them.", "values": {"electron_mass_mₑ": 12, "electron_masses_by_direction_mₑ": {"in the ab plane": 9.8, "along c": 19}, "electron_density_of_states_mass_mₑ": 8.7, "effective_density_of_conduction_states_at_300_K_per_cm3": 6.4e+20, "conduction_bottom_at": "zone-boundary point k = (0, 0, 1.5)", "distance_to_the_next_conduction_band_of_its_spin_eV": 0.0, "distance_to_the_conduction_bottom_of_the_other_spin_eV": 0.33, "hole_mass_mₑ": 8.5, "hole_masses_by_direction_mₑ": {"in the ab plane": 5.8, "along c": "over 50"}, "hole_density_of_states_mass_mₑ": 7.8, "effective_density_of_valence_states_at_300_K_per_cm3": 5.5e+20, "valence_top_at": "near k = (0.34, 0.33, 0.12)", "distance_to_the_next_valence_band_of_its_spin_eV": 1.5, "distance_to_the_valence_top_of_the_other_spin_eV": 1.57}, "structure": {"cell": {"a": 5.786, "c": 27.95}, "sites": [["Ba", "3a", 0, 0, 0], ["Ba", "3a", 0, 0, 0.1548], ["Ba", "3a", 0, 0, 0.4217], ["Ba", "3a", 0, 0, 0.5803], ["Nb", "3a", 0, 0, 0.2893], ["Nb", "3a", 0, 0, 0.7134], ["Tc", "3a", 0, 0, 0.8683], ["O", "9b", 0.1632, 0.8368, 0.3284], ["O", "9b", 0.1638, 0.8362, 0.7438], ["O", "9b", 0.1672, 0.8328, 0.9137], ["O", "9b", 0.1761, 0.8239, 0.5039]], "relaxed_in": "r²SCAN", "starting_structure": "a calculated one from the Open Quantum Materials Database"}, "ground_state": {"method": "r²SCAN", "program": "dft", "energy_above_hull_meV_per_atom": 7, "magnetic_order": "ferromagnetic", "kind_of_order_is_decided_in_this_method": false}, "notes_on_the_results": {"notes": ["Two bands of one spin meet at the conduction bottom, to within 5 meV.", "Holes, whose edge lies at a point near k = (0.34, 0.33, 0.12): 5.80 mₑ in the ab plane and 110 along c, with a harmonic mean of 8.48. Their density-of-states mass, that of one band with both spins which would hold as many carriers as all their valleys do, is 7.79 mₑ. At the edge's own wavevector, the next band of its spin lies 1.84 eV lower. Among the states within 0.1 eV of the edge, that vertical distance falls to about 1.50 eV. The other spin's edge lies about 1.57 eV lower.", "The gap of these bands, 0.25 eV, is well under HSE06's, 1.54, but HSE06 can overstate the gaps of such compounds, so either may be the nearer.", "The real crystal may be a metal, without these band edges.", "The remaining notes are on the crystal's structure and ground state.", "The magnetic order is undecided, since the lowest states are too close to rank with confidence.", "Without a U, the gap in r²SCAN of a compound with moments on an open d shell can be several times too narrow."], "on_the_method": {"known_error": "We have no test on magnets or on bands as narrow as its electrons' and holes', whose masses depend strongly on the functional, and whose real carriers often hop as small polarons."}}, "run_times": {"this_property": ["r²SCAN single point with band energies, 6 runs (19 atoms, 196 k-points, spin-polarised): from 12 s (bands at 28 k-points) to 2.3 min (bands at 320 k-points) on 16 vCPUs, summing to 7.0 min.", "BoltzTraP2, band interpolation and Boltzmann transport (19 atoms, 5 bands, 184 irreducible k-points): 4 s on 4 vCPUs (AMD EPYC).", "Together these used 1.9 vCPU-hours."]}}